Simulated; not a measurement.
{"formula": "YSnF7", "space_group": "P2_1", "property": "electronic permittivity and Born charges", "method": {"name": "HSE06 perturbation theory, with the ions held, on the structure from r²SCAN", "program": "dft", "known_error": "In our tests of HSE06 on 19 crystals without moments, the electronic permittivity was typically 2% from the measured one, and at worst 35% too low."}, "notes": ["The indices and the reflectance, at normal incidence, hold well below the gap and above the vibrations, and the polarisability is by Clausius and Mossotti's relation. A single permittivity is a mean over directions, and the single index and the reflectance follow from the mean electronic permittivity. The principal indices are listed lowest first, and the birefringence is their spread.", "Tensors have x along a and y in the plane of a and b, and a Born tensor is that of the atom at its site's listed position, with a row for each direction of the field. An element's sites are numbered in the structure's order.", "The structure's stability wasn't tested in HSE06.", "The values leave out spin–orbit coupling.", "The remaining notes are on the crystal's structure and ground state.", "A real form can lie above another if it is made at high pressure or temperature. DFT can also misrank two forms, as r²SCAN puts rutile above anatase, and hcp Co above bcc.", "The gap of a halide in r²SCAN is typically 25 to 35% too narrow, by our tests."], "caution": "The crystal's structure or ground state is in some doubt; see the notes after the results.", "structure": {"cell": {"a": 5.962, "b": 5.676, "c": 8.132, "beta": 102.7}, "sites": [["Y", "2a", 0.1565, 0, 0.1882], ["Sn", "2a", 0.3121, 0.0086, 0.7257], ["F", "2a", 0.0395, 0.7011, 0.0199], ["F", "2a", 0.0534, 0.7873, 0.7064], ["F", "2a", 0.1092, 0.2877, 0.7086], ["F", "2a", 0.2657, 0.0018, 0.4796], ["F", "2a", 0.3693, 0.0091, 0.9731], ["F", "2a", 0.4331, 0.7316, 0.2678], ["F", "2a", 0.4561, 0.2548, 0.2595]], "relaxed_in": "r²SCAN", "starting_structure": "a calculated one from the Alexandria database"}, "values": {"electronic_permittivity": 2.09, "refractive_index": 1.45, "principal_refractive_indices": [1.442, 1.448, 1.451], "birefringence": 0.01, "reflectance_below_the_gap": 0.033, "electronic_polarisability_Å3_per_formula_unit": 8.56, "electronic_permittivity_tensor": [[2.08, 0, 0], [0, 2.1, 0], [0, 0, 2.11]], "born_charges_e": [{"site": "Y", "mean": 3.87, "tensor": [[3.73, -0.08, 0.05], [-0.01, 3.92, -0.04], [0.01, 0.05, 3.95]]}, {"site": "Sn", "mean": 3.92, "tensor": [[3.97, -0.07, -0.08], [0.05, 3.91, 0], [-0.03, 0.02, 3.89]]}, {"site": "F1", "mean": -1.2, "tensor": [[-0.85, -0.31, -0.26], [-0.3, -1.38, -0.64], [-0.22, -0.6, -1.37]]}, {"site": "F2", "mean": -1.08, "tensor": [[-1.25, -0.57, 0.12], [-0.6, -1.23, 0.09], [0.11, 0.1, -0.74]]}, {"site": "F3", "mean": -1.09, "tensor": [[-1.25, 0.59, 0.15], [0.58, -1.27, -0.1], [0.14, -0.09, -0.74]]}, {"site": "F4", "mean": -1.14, "tensor": [[-0.69, 0.01, 0.01], [-0.01, -0.67, -0.01], [0.02, -0.02, -2.06]]}, {"site": "F5", "mean": -1.02, "tensor": [[-0.9, 0, 0.31], [-0.01, -0.69, 0.01], [0.29, 0.01, -1.47]]}, {"site": "F6", "mean": -1.14, "tensor": [[-1.4, 0.67, -0.15], [0.66, -1.28, 0.14], [-0.16, 0.16, -0.73]]}, {"site": "F7", "mean": -1.13, "tensor": [[-1.36, -0.65, -0.15], [-0.69, -1.31, -0.15], [-0.15, -0.15, -0.73]]}]}, "ground_state": {"method": "r²SCAN", "program": "dft", "energy_above_hull_meV_per_atom": 8, "magnetic_order": "none"}, "notes_on_the_results": {"notes": ["The remaining notes are on the crystal's structure and ground state.", "The crystal lies 8 meV per atom above another structure of this formula, one from the Materials Project in space group P2_1/c."]}, "run_times": {"this_property": ["HSE06 single point (18 atoms, 12 k-points): 17 s on 16 vCPUs (Intel Xeon).", "HSE06 DFPT permittivity and Born charges with their ground state (18 atoms, 12 k-points, further k-points of its own for the field's response): 3.4 min on 16 vCPUs (Intel Xeon).", "Together these used 59 vCPU-minutes."]}}